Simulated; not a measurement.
{"formula": "CdBeSe2", "space_group": "Pmc2_1", "property": "quasiparticle band gap", "method": {"name": "G₀W₀ from r²SCAN, without phonons or spin–orbit coupling, but for the values that name the coupling", "program": "dft", "known_error": "In our tests on 44 semiconductors without heavy atoms, none an oxide, G₀W₀ from r²SCAN missed the measured band gap by 0.15 eV on average, and was more often too wide."}, "notes": ["For the gap with spin–orbit coupling, each band edge is moved as the coupling moves it in r²SCAN.", "The DFT code gives the quasiparticle levels, and our own scripts extrapolate them in plane waves and k-points and interpolate them onto a denser mesh of k-points."], "values": {"band_gap_eV": 2.89, "gap_type": "direct", "valence_top_at": "Γ", "conduction_bottom_at": "Γ", "least_direct_gap_eV": 2.89, "numerical_error_eV": 0.06, "quasiparticle_weight_at_valence_top": 0.79, "quasiparticle_weight_at_conduction_bottom": 0.81, "gap_between_the_same_states_in_r²SCAN_eV": 2.06, "gap_between_the_same_states_with_bare_exchange_eV": 8.1, "band_gap_with_spin_orbit_eV": 2.84, "least_direct_gap_with_spin_orbit_eV": 2.84}, "structure": {"cell": {"a": 3.898, "b": 7.02, "c": 6.548}, "sites": [["Cd", "2a", 0, 0.1741, 0], ["Be", "2b", 0.5, 0.3448, 0.4937], ["Se", "2a", 0, 0.1921, 0.4025], ["Se", "2b", 0.5, 0.3738, 0.8363]], "relaxed_in": "r²SCAN", "starting_structure": "a calculated one from the Alexandria database"}, "ground_state": {"method": "r²SCAN", "program": "dft", "energy_above_hull_meV_per_atom": 53, "band_gap_eV": 2.06, "magnetic_order": "none"}, "notes_on_the_results": {"notes": ["On 40 k-points, with the screening and the empty bands cut off at 100 eV, G₀W₀'s gap is an unconverged 2.77 eV. Extrapolating the mesh, from 16 and 40 points, changes that by +0.03 eV. Extrapolating the basis, by runs with harder PAW files and cutoffs of up to 260 eV on a coarser mesh, and by a remainder that is fitted to higher cutoffs in small cells, changes it by +0.09 eV. The numerical error is about ±0.06 eV, mostly from the basis."]}, "run_times": {"this_property": ["G₀W₀@r²SCAN quasiparticle energies with their ground state, 5 runs (8 atoms): from 11 s (2 k-points, 461 bands, 100 eV screening cutoff) to 51 s (2 k-points, 1,762 bands, 260 eV screening cutoff) on 4 vCPUs (Intel Xeon), summing to 2.5 min.", "G₀W₀@r²SCAN quasiparticle energies with their ground state (8 atoms, 40 k-points, 461 bands, 100 eV screening cutoff): 42 s on 16 vCPUs (Intel Xeon).", "r²SCAN single point with band energies (8 atoms, 54 k-points, bands at 12 k-points): 17 s on 4 vCPUs (Intel Xeon).", "r²SCAN+SOC single point with band energies (8 atoms, 54 k-points, with a search for the band edges over many further k-points): 6 s on 16 vCPUs (AMD EPYC).", "Together these used 24 vCPU-minutes."]}}